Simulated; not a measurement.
{"step": "Al(CH3)Cl2* → AlCl2* + CH3*", "face": "θ-CuAl₂(001)", "about": "Part of a network of reactions for the thermal atomic layer deposition of CuAl2 on itself. The slab was cut from the crystal at rev-vdW-DF2's lattice (a = 6.044, c = 4.870 Å), and is 7.1 Å thick, with its lowest 55% of atoms held and Al outermost. In rev-vdW-DF2 it had the lowest surface energy of 29 endings of 9 low-index faces that aren't polar, each in its smallest cell, at chemical potentials midway between those of the film's equilibria with its two neighbouring solids. In rev-vdW-DF2's tests of this slab with Cl, CO and an adatom, a finer k-mesh than the energies' moved an energy of adsorption by up to 0.07 eV (5.8%), a wider cell (where the site was the same) by 0.02 eV (1.8%), and more held layers by 0.10 eV (8.0%), where the percentages are of those energies' mean size. The film is taken to be this form of the crystal, though it may grow in another, or be amorphous.", "method": "Plane-wave PAW DFT in our DFT code. rev-vdW-DF2 made the structures and vibrations, from starts that learned potentials proposed, and r²SCAN+rVV10, optB88-vdW and RPBE are single points on those structures. optB88-vdW is close kin to rev-vdW-DF2, so their agreement shows little, and RPBE has no dispersion, so it binds large fragments too weakly. A star marks what is adsorbed. Each fragment is alone in its cell on a clean face, where a film that grows is crowded and rough. Energies are electronic, with no zero-point energy unless they say so. The slab is Al64Cu24, with its lowest 48 atoms held, in a cell of 1.46 nm² by 25 Å, with a dipole correction. Its k-mesh is 3×3 for structures and 3×3 for energies, which are extrapolated from a Gaussian smearing of 0.2 eV. Each energy had a search for lower electronic states. rev-vdW-DF2's also tested for a magnet, and the other methods have spin only where it found one. Wavenumbers are with the slab held still, so by the reduced mass the stretch of a bond to one of its atoms is too low, by up to about half where that atom is much the lighter. Reactants and products are each at their lowest found, and apart, from runs that aren't among those timed here. Free molecules and solids were relaxed in rev-vdW-DF2 too, in cells and meshes of their own, and each method has one cutoff for them and the slab. Atoms count as bonded within 1.22 times the sum of their covalent radii plus 0.1 Å, and hollows of different stacking aren't told apart.", "search": "The learned potential PET-MAD began 18 scans and 40 guesses with the bonds half made, and refined the lowest, which it also tried at 24 other places. Another learned potential climbed from 32 copies of the lowest tops. DFT tried 4 of the lowest paths, and a lower one may exist. Moves between sites and conformers are taken to be faster than the step. One calculator jumped between all these structures, which is the likely cause of any warning on its trajectory's energy.", "known_errors": ["Against 15 barriers of small molecules on Ru, Rh, Ir and NiAl, derived from measurements (three are those of functionals that match molecular beams, one of them RPBE), the mean absolute error was 0.41 eV (46% of the mean size) in rev-vdW-DF2, 0.50 (55%) in r²SCAN+rVV10, 0.35 (39%) in optB88-vdW and 0.16 (18%) in RPBE. On average rev-vdW-DF2 put the 7 from the gas 0.56 eV (77%) too low, the 5 splittings on the surface 0.29 eV (31%) too low and the 3 recombinations 0.28 eV (22%) too high. In rev-vdW-DF2, 29 differences between them of over 0.2 eV (0.87 on average) were 58% off, and 86% had the right sign. So rev-vdW-DF2 missed our pass mark (0.2 eV and 25%, with differences under 50% off and 85% right in sign). RPBE met it. Trends between faces are barely tested. No measured case had a halogen, a precursor or a large ligand, or was on Mo or a silicide.", "In all 26 whole reactions that were checked against tabulated enthalpies (of metal halides, carbonyls and RuO₄), all four methods put the way from the gaseous precursor to the film too far uphill, by a mean 1.6 to 1.9 eV a molecule (47% to 57% of the mean size). Their spread doesn't show this error, and how it's shared among the steps is unknown.", "A random 162 steps were searched again on PET-MAD alone, about three times as hard and from another seed. In rev-vdW-DF2 its top was over 0.1 eV lower (about 14% of a typical barrier) in 24, and that much higher in 11. Only 10 of the lower ones were converged saddles that lead to the products, and those were at most 0.5 eV lower.", "As a test of the program alone, VASP made r²SCAN+rVV10 single points on the same structures for 1099 steps of smaller fragments without spin. Its barriers differed from our DFT code's by a mean 0.004 eV (0.6% of their mean size), and by at most 0.03."], "outcome": "The top is a saddle that was converged on DFT's forces, with a negative curvature along its mode. DFT relaxations from its two sides gave the structures before and after it. Those could stop at 0.05 eV/Å, so either may be a shelf and no true minimum.", "top_above_the_reactants_eV": {"rev-vdW-DF2": 0.7, "r²SCAN+rVV10": 0.57, "optB88-vdW": 0.79, "RPBE": 0.85, "range": "0.28 eV, 38% of their mean size (0.22 eV without RPBE)"}, "top_above_the_free_molecule_eV": {"rev-vdW-DF2": -0.94, "r²SCAN+rVV10": -1.07, "optB88-vdW": -0.95, "RPBE": -0.09, "range": "0.98 eV, 129% of their mean size (0.13 eV without RPBE)", "signs": "agree"}, "reaction_energy_eV": {"rev-vdW-DF2": 0.22, "r²SCAN+rVV10": 0.2, "optB88-vdW": 0.17, "RPBE": 0.14, "range": "0.08 eV, 44% of their mean size (0.05 eV without RPBE)", "signs": "agree"}, "rates": {"about": "By transition-state theory, at kT/h over the highest in free energy of the top and the two sides, with no tunnelling, diffusion or count of equivalent paths. Where two fragments meet, a constant is per site, and is to be multiplied by both coverages. The adsorbate's atoms vibrate harmonically on a rigid slab, with imaginary modes and those under 50 cm⁻¹ raised to that, which understates the entropy of what is loosely bound.", "°C": [200, 300, 400], "forward": {"rev-vdW-DF2_zero_point_change_to_the_top_eV": -0.01, "rev-vdW-DF2_prefactor_over_the_top_at_300_°C_per_s": "1.7e+12", "log10_rate_constant_per_s": {"rev-vdW-DF2": [4.9, 6.1, 7.1], "r²SCAN+rVV10": [6.3, 7.4, 8.1], "optB88-vdW": [4.0, 5.4, 6.4], "RPBE": [3.3, 4.9, 6.0], "range": [3.0, 2.5, 2.1], "range_without_RPBE": [2.3, 2.0, 1.7]}}, "backward": {"rev-vdW-DF2_zero_point_change_to_the_top_eV": 0.0, "rev-vdW-DF2_prefactor_over_the_top_at_300_°C_per_s": "6.6e+11", "log10_rate_constant_per_s": {"rev-vdW-DF2": [6.7, 7.6, 8.2], "r²SCAN+rVV10": [8.0, 8.7, 9.1], "optB88-vdW": [5.3, 6.4, 7.2], "RPBE": [4.3, 5.6, 6.5], "range": [3.7, 3.1, 2.6], "range_without_RPBE": [2.7, 2.3, 1.9]}}, "from_the_gas": {"about": "Of an ideal gas that is trapped at every collision, and then either leaves or takes this step, on 15 sites a nm².", "collisions_per_site_and_s_at_10_Pa": [7600.0, 6900.0, 6400.0], "log10_chance_per_collision": {"rev-vdW-DF2": [0.0, 0.0, 0.0], "r²SCAN+rVV10": [0.0, 0.0, 0.0], "optB88-vdW": [0.0, 0.0, 0.0], "RPBE": [-4.5, -4.5, -4.5], "range": [4.5, 4.5, 4.5], "range_without_RPBE": [0.0, 0.0, 0.0]}}}, "in_rev-vdW-DF2": {"apart": {"Al(CH3)Cl2*": "Al to 1 Al; Cl to 1 Al (×2)", "AlCl2*": "Al to 2 Al; Cl to 1 Al", "CH3*": "C to 1 Al"}, "along_the_path": {"before": {"eV_against_the_top_on_the_structures_mesh": -0.47, "parting_Al1–C2_Å": 1.97, "bonded": "Al to 4 Al and 1 Cu; Cl to 1 Al (×2)"}, "top": {"eV_against_the_top_on_the_structures_mesh": 0.0, "parting_Al1–C2_Å": 2.71, "bonded": "Al to 4 Al and 1 Cu; C to 1 Al; Cl to 1 Al"}, "after": {"eV_against_the_top_on_the_structures_mesh": -0.13, "parting_Al1–C2_Å": 3.55, "bonded": "Al to 3 Al and 1 Cu; C to 1 Al; Cl to 1 Al"}}, "at_the_top": {"bonds_to_the_slab_Å": {"Al1–Cu(s)": [2.45], "Al1–Al(s)": [2.78, 2.82, 2.88, 2.96], "C2–Al(s)": [2.06], "Cl7–Al(s)": [2.47]}, "own_bonds_Å": {"C2–H3": 1.1, "C2–H4": 1.1, "C2–H5": 1.11, "Al1–Cl6": 2.15, "Al1–Cl7": 2.28}, "bader_charge_e": -0.75, "bader_charges_e": {"Al1": 1.66, "C2": -0.77, "H3": 0.01, "H4": 0.02, "H5": 0.01, "Cl6": -0.81, "Cl7": -0.87}, "work_function_eV": {"clean": 4.06, "with_it": 4.43}, "d_band_centre_of_the_bonded_atoms_when_clean_eV": -3.8, "largest_move_of_a_slab_atom_Å": 0.49, "wavenumbers_cm-1": "109i 41 77 80 91 131 143 157 172 214 344 413 477 580 650 1172 1379 1394 2893 2984 3030", "structure_Å": "Al1 0.00 0.00 1.64; C2 -1.53 -2.11 2.40; H3 -2.39 -1.47 2.66; H4 -0.75 -1.97 3.16; H5 -1.85 -3.16 2.51; Cl6 -0.98 1.12 3.19; Cl7 1.75 -1.13 2.57; Cu(s) 0.07 -0.24 -0.79; Al(s) 1.16 1.99 0.08; Al(s) 2.25 -1.21 0.15; Al(s) -2.22 0.72 -0.06; Al(s) -1.10 -2.29 0.40"}}, "notes": ["No barrier was sought between the gas and its adsorbed state."], "run_times": ["a search for a fragment's poses with the learned potential PET-MAD (95 atoms): 448 s on 16 vCPUs (AMD EPYC).", "a search for a step's saddles with the learned potential PET-MAD (95 atoms): 851 s on 16 vCPUs (AMD EPYC).", "rev-vdW-DF2 search for a saddle and its ends in our DFT code, with the learned potential PET-MAD choosing the steps, 2 runs (95 atoms): 872 to 1,831 s each on 16 vCPUs (AMD EPYC).", "rev-vdW-DF2 relaxation of a slab in our DFT code (88 atoms): 45 s on 16 vCPUs (AMD EPYC).", "rev-vdW-DF2 single point on a slab in our DFT code, with a search for lower electronic states, 3 runs (88 to 95 atoms): 29 to 280 s each on 16 vCPUs (AMD EPYC).", "r²SCAN+rVV10 single point on a slab in our DFT code, with a search for lower electronic states, 2 runs (88 to 95 atoms): 112 to 207 s each on 16 vCPUs (AMD EPYC).", "optB88-vdW single point on a slab in our DFT code, with a search for lower electronic states, 2 runs (88 to 95 atoms): 32 to 75 s each on 16 vCPUs (AMD EPYC).", "RPBE single point on a slab in our DFT code, with a search for lower electronic states, 2 runs (88 to 95 atoms): 34 to 65 s each on 16 vCPUs (AMD EPYC).", "searches for saddles and their ends with a learned potential, and not DFT (95 atoms): 10 s on one shared H100.", "rev-vdW-DF2 force constants of an adsorbate by finite differences in our DFT code, 2 runs (95 atoms): 535 to 808 s each on 16 vCPUs (AMD EPYC)."]}